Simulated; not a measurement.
{"formula": "YRhGa3Ge", "space_group": "I4mm", "property": "plasma frequency and Fermi velocity", "method": {"name": "r²SCAN", "program": "The DFT code and BoltzTraP2 26.3.1", "known_error": "In our tests on 28 metals, its plasma frequencies missed the measured ones by 13% in the median and were mostly too high, most of all in the magnets Fe and FeSn, at 1.7 and 2.6 times the measured."}, "notes": ["BoltzTraP2 interpolated the bands from 641 irreducible k-points. The sums over the Fermi surface are at 300 K, without spin–orbit coupling. The plasma frequency is Drude's, unscreened. All electrons are taken to have one mean free path λ, which isn't calculated. Correlations that make electrons heavier are left out."], "values": {"plasma_frequency_eV": 4.02, "rms_fermi_velocity_1e5_m_per_s": 6.79, "resistivity_times_mean_free_path_1e-16_ohm_m2": 21.3, "lowest_plasma_frequency_eV": 2.53, "highest_plasma_frequency_eV": 4.58, "resistivity_times_mean_free_path_along_best_axis_1e-16_ohm_m2": 16.6, "resistivity_times_mean_free_path_along_worst_axis_1e-16_ohm_m2": 49.5}, "structure": {"cell": {"a": 4.25, "c": 24.384}, "sites": [["Y", "2a", 0, 0, 0], ["Y", "2a", 0, 0, 0.2917], ["Rh", "2a", 0, 0, 0.1408], ["Rh", "2a", 0, 0, 0.8617], ["Ga", "4b", 0, 0.5, 0.0863], ["Ga", "4b", 0, 0.5, 0.196], ["Ga", "4b", 0, 0.5, 0.4071], ["Ge", "2a", 0, 0, 0.4984], ["Ge", "2a", 0, 0, 0.7653]], "relaxed_in": "r²SCAN", "starting_structure": "a calculated one, made by putting other elements into a structure from the Materials Project or the Crystallography Open Database and relaxing it with the learned potential PET-OMat"}, "ground_state": {"method": "r²SCAN", "program": "dft", "energy_above_hull_meV_per_atom": 56, "magnetic_order": "none"}, "notes_on_the_results": {"notes": ["The plasma frequency is 4.58 eV in the ab plane and 2.53 along c, with a root mean square of 4.02. On their own k-mesh, these sums have 0.25 states per eV and atom at the Fermi level.", "The resistivity times λ is 16.6 × 10⁻¹⁶ Ω m² in the ab plane and 49.5 along c, with a harmonic mean of 21.3."]}, "run_times": {"this_property": ["r²SCAN single point with band energies (12 atoms, 243 k-points, bands at 45 k-points): 27 s on 4 vCPUs (AMD EPYC).", "r²SCAN single point with band energies, 6 runs (12 atoms, 243 k-points): from 12 s (bands at 106 k-points) to 35 s (bands at 320 k-points) on 16 vCPUs (AMD EPYC), summing to 3.0 min.", "BoltzTraP2, band interpolation and Boltzmann transport, 4 runs (12 atoms): from 6 s (5 bands, 45 irreducible k-points) to 11 s (6 bands, 641 irreducible k-points) on 4 vCPUs (AMD EPYC), summing to 33 s.", "Together these used 53 vCPU-minutes."]}}